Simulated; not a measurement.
{"formula": "Rb4CuAuAs2", "space_group": "C2/m", "property": "spin–orbit splittings at the band edges", "method": {"name": "r²SCAN with spin–orbit coupling", "program": "dft", "known_error": "In our tests on 11 semiconductors with no atom heavier than tellurium, r²SCAN's split-off energies were typically 5% under the measured ones (in Carrier and Wei, arXiv:cond-mat/0403409), while its gaps are usually too narrow, and its spin splittings have had only one test against measurement (Sakano et al., arXiv:1205.3005)."}, "notes": ["The bands, and so the gap, were made self-consistent with spin–orbit coupling, with no atom moved.", "The crystal has an inversion, which with time reversal keeps every level twofold, so no band's spins are split.", "The remaining notes are on the crystal's structure and ground state.", "The gap in r²SCAN+rVV10 is typically 20 to 30% too narrow, by our tests."], "values": {"r²SCAN_gap_without_the_coupling_eV": 1.3, "r²SCAN_gap_with_the_coupling_eV": 1.26, "valence_top_at": "Γ", "conduction_bottom_at": "Γ", "valence_spin_splitting_meV": 0, "valence_spin_splitting_coefficient_α_eV_Å": 0, "conduction_spin_splitting_meV": 0, "conduction_spin_splitting_coefficient_α_eV_Å": 0}, "structure": {"cell": {"a": 7.738, "b": 10.397, "c": 6.127, "beta": 91.32}, "sites": [["Rb", "8j", 0.1484, 0.3304, 0.2534], ["Cu", "2a", 0, 0, 0], ["Au", "2c", 0, 0, 0.5], ["As", "4i", 0.2408, 0, 0.2342]], "relaxed_in": "r²SCAN+rVV10", "starting_structure": "a calculated one from the Open Quantum Materials Database"}, "ground_state": {"method": "r²SCAN+rVV10", "program": "dft", "energy_above_hull_meV_per_atom": 0, "magnetic_order": "none"}, "notes_on_the_results": {"notes": ["Without the coupling, neither edge is a threefold level that lies clear of the other bands, so no split-off energy is given."]}, "run_times": {"this_property": ["r²SCAN single point, 2 runs (8 atoms): 9 s (36 k-points) and 18 s (150 k-points) on 4 vCPUs (Intel Xeon).", "r²SCAN single point with band energies, 2 runs (8 atoms, 36 k-points): 10 s (bands at 5 k-points) and 32 s (bands at 100 k-points) on 4 vCPUs (Intel Xeon).", "r²SCAN+SOC single point with band energies (8 atoms, 36 k-points, with a search for the band edges over many further k-points): 9 s on 16 vCPUs (AMD EPYC).", "Together these used 7.0 vCPU-minutes."]}}